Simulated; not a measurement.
{"formula": "K2PtBr6", "space_group": "Fm-3m", "property": "surface energy and band edges", "of": {"face": "(3 3 1)", "termination": "2 Br (out of KBr3), with KBr (out of KBr3) at 1.13 Å and Pt at 1.70 Å beneath it as cut"}, "method": {"name": "r²SCAN+rVV10 on a slab, with HSE06 for the band edges that are marked so", "program": "dft", "known_error": "In our tests on ten faces, ionisation energies were on average 0.4 eV off in HSE06 and 0.8 in r²SCAN, and up to 1.1 and 1.7 too low (MgO), and seven faces' affinities 0.3 and 0.4 eV off on average, and up to 0.9 and 1.2; the surface energy is untested."}, "notes": ["The band edges are the crystal's own, and leave out the face's states in the gap.", "The cut isn't flat, but goes round some atoms.", "The cut breaks 15.8 K–Br (3.62 Å) bonds per nm², for the two new faces together.", "The slab is bare and stoichiometric. A learned potential (PET-OMat) chose its cut and starting positions, from which r²SCAN+rVV10 relaxed it, with its middle held. A reconstruction may have been missed.", "The values leave out spin–orbit coupling.", "The remaining notes are on the crystal's structure and ground state.", "In our tests on compounds of Rh, Ir, Pd, Pt or Au with oxygen or a halogen, the gap in r²SCAN+rVV10 was typically 30 to 50% narrower than HSE06's, which may itself be too wide."], "structure": {"cell": {"a": 10.227}, "sites": [["K", "8c", 0.25, 0.25, 0.25], ["Pt", "4a", 0, 0, 0], ["Br", "24e", 0.2422, 0, 0]], "relaxed_in": "r²SCAN+rVV10", "starting_structure": "a measured one from the Crystallography Open Database", "slab": {"atoms": 72, "thickness_A": 18.8, "surface_cell": {"a": 7.23, "b": 16.17, "gamma": 77.1}}}, "values": {"surface_energy_J_per_m2": 0.2, "ionisation_energy_eV": 6.78, "electron_affinity_eV": 5.57, "ionisation_energy_hse06_eV": 7.26, "electron_affinity_hse06_eV": 5.28, "gap_at_face_eV": 1.09, "filled_surface_states_above_valence_top_eV": 0.12, "tensile_surface_stress_averaged_over_directions_N_per_m": 0.1, "outer_atoms_move_out_from_slab_middle_A": {"Br": -0.06}}, "ground_state": {"method": "r²SCAN+rVV10", "program": "dft", "energy_above_hull_meV_per_atom": 0, "magnetic_order": "none"}, "run_times": {"this_property": ["The learned potential PET-OMat, first guess at the structure, which DFT may not use (9 atoms): 10 s on 4 vCPUs (AMD EPYC).", "The learned potential PET-OMat, screening and relaxations of candidate slabs, 3 runs (at most 128 atoms): from 35 s (1 face) to 3.0 min (7 faces) on 16 vCPUs (AMD EPYC), summing to 4.7 min.", "r²SCAN+rVV10 relaxation in a fixed cell, 6 runs (cell with vacuum): from 13 s (36 atoms, 9 k-points, 2 steps) to 54 s (72 atoms, 3 k-points, 4 steps) on 16 vCPUs (AMD EPYC), summing to 2.8 min.", "r²SCAN+rVV10 single point, 6 runs: from 9 s (9 atoms, 42 k-points) to 41 s (27 atoms, 6 k-points, cell with vacuum) on 4 vCPUs (AMD EPYC), summing to 2.2 min.", "r²SCAN+rVV10 single point, 6 runs: from 11 s (9 atoms, 99 k-points) to 45 s (72 atoms, 9 k-points, cell with vacuum) on 16 vCPUs (AMD EPYC), summing to 2.2 min.", "r²SCAN+rVV10 single point with band energies, 3 runs (cell with vacuum): from 15 s (36 atoms, 9 k-points, bands at 7 k-points) to 94 s (72 atoms, 9 k-points, bands at 15 k-points) on 16 vCPUs (AMD EPYC), summing to 2.4 min.", "r²SCAN+rVV10 single point with band energies, 2 runs (9 atoms, bands at 1 k-point): 5 s (3×3×3 k-mesh) and 6 s (4×4×4 k-mesh) on 4 vCPUs (AMD EPYC).", "HSE06 single point (9 atoms, 4×4×4 k-mesh): 17 s on 16 vCPUs (AMD EPYC).", "HSE06 single point, 3 runs (cell with vacuum): from 28 s (27 atoms, 4 k-points) to 65 s (45 atoms, 2 k-points) on 16 vCPUs (AMD EPYC), summing to 2.1 min.", "Together these used 4.0 vCPU-hours.", "These runs were for 3 cuts of its faces together."]}}